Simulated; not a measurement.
{"formula": "BaAgSb", "space_group": "P-6m2", "property": "band gap", "method": {"name": "HSE06, without phonons or spin–orbit coupling, but for the values that name the coupling", "program": "dft", "known_error": "In our tests on 80 compounds of Cu or Ag, HSE06 missed the measured gap by 0.35 eV on average, and was usually too narrow."}, "notes": ["The change that spin–orbit coupling makes to the gap is from HSE06 made self-consistent with it."], "caution": "The crystal's structure or ground state is in some doubt; see the notes after the results.", "structure": {"cell": {"a": 4.827, "c": 13.933}, "sites": [["Ba", "1a", 0, 0, 0], ["Ba", "2g", 0, 0, 0.3345], ["Ag", "1d", "1/3", "2/3", 0.5], ["Ag", "2i", "2/3", "1/3", 0.167], ["Sb", "1f", "2/3", "1/3", 0.5], ["Sb", "2h", "1/3", "2/3", 0.1696]], "relaxed_in": "r²SCAN+rVV10", "starting_structure": "a calculated one from the Alexandria database"}, "values": {"band_gap_eV": 0.52, "gap_type": "indirect", "valence_top_at": "A", "conduction_bottom_at": "M", "least_direct_gap_eV": 0.92, "least_direct_gap_at": "A", "band_gap_with_spin_orbit_eV": 0.35, "least_direct_gap_with_spin_orbit_eV": 0.75}, "ground_state": {"method": "r²SCAN+rVV10", "program": "dft", "energy_above_hull_meV_per_atom": 11, "band_gap_eV": 0.27, "band_gap_with_spin_orbit_eV": 0.13, "magnetic_order": "none"}, "notes_on_the_results": {"notes": ["The remaining notes are on the crystal's structure and ground state.", "The crystal lies 11 meV per atom above another structure of this formula, one from the Materials Project in space group P6_3/mmc."]}, "run_times": {"this_property": ["HSE06 single point, 2 runs (9 atoms): 15 s (32 k-points) and 24 s (72 k-points) on 16 vCPUs (AMD EPYC).", "HSE06 single point with band energies (9 atoms, 72 k-points, bands at 3 k-points): 62 s on 16 vCPUs (AMD EPYC).", "HSE06+SOC single point (9 atoms, 32 k-points): 1.7 min on 16 vCPUs (AMD EPYC).", "Together these used 54 vCPU-minutes."]}}